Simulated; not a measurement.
{"formula": "ScAl", "space_group": "Pm-3m", "property": "relaxed structure and ground state", "method": {"name": "MS2", "program": "VASP 6.6.1", "in_general": "The crystal is relaxed with density functional theory in VASP, a plane-wave PAW code, using MS2, a meta-GGA functional, with spin. DFT starts from a learned potential's guess (PET-MAD or PET-OMat) where that lies near the starting structure, and from the starting structure too where the guess goes far. A few collinear magnetic orders are tried wherever a moment survives, and the relaxation keeps the starting symmetry unless such an order lowers it. All this is at 0 K, for perfectly ordered crystals, without zero-point energy, spin–orbit coupling, a Hubbard U or long-range dispersion forces. VASP gives the energies, forces and stresses, and our own optimiser moves the atoms and the cell, with the stress corrected for the finite cutoff. In our tests, runs on one structure settled in states up to 0.17 eV per atom apart, and volumes were up to 8% too small."}, "structure": {"cell": {"a": 3.352}, "sites": [["Sc", "1a", 0, 0, 0], ["Al", "1b", 0.5, 0.5, 0.5]], "relaxed_in": "MS2", "starting_structure": "a calculated one from the Materials Project", "before_relaxation": {"space_group": "Pm-3m", "cell": {"a": 3.37}, "sites": [["Sc", "1a", 0, 0, 0], ["Al", "1b", 0.5, 0.5, 0.5]]}}, "values": {"volume_Å3_per_atom": 18.83, "density_g_per_cm3": 3.17, "formation_energy_eV_per_atom": -0.462, "band_gap_eV": 0.0, "magnetic_order": "none"}, "notes_on_the_results": {"notes": ["Relaxed ScAl: space group Pm-3m, 2 atoms in the primitive cell, 18.83 Å³ per atom, 3.17 g/cm³", "Neighbours: Sc has 8 Al at 2.90 Å and 6 Sc at 3.35 Å. Al has 8 Sc at 2.90 Å [cube]. The shortest Al–Al distance is 3.35 Å.", "Formation energy: −0.462 eV per atom, from hcp Sc (space group P6_3/mmc, ferromagnetic in MS2, unlike the real metal) and fcc Al (space group Fm-3m).", "Magnetism: no moments. No lower state came from starting with parallel spins.", "Band gap (MS2): none, so it is a metal. The density of states at the Fermi level, averaged over about 0.1 eV, is 0.34 per eV per atom."]}, "run_times": {"this_calculation": ["VASP, MS2 single point, 3 runs (2 atoms, light settings): from 13 s (11×11×11 k-mesh) to 27 s (11×11×11 k-mesh, spin-polarised) on 4 vCPUs (AMD EPYC), summing to 56 s.", "The learned potential PET-OMat, finite-difference Hessian to precondition DFT's relaxation, 2 runs (2 atoms): 8 s each on 4 vCPUs.", "VASP, MS2 relaxation, 2 runs (2 atoms): 30 s (1,372 k-points, 2 steps) and 50 s (2,916 k-points, 3 steps) on 4 vCPUs (AMD EPYC).", "VASP, MS2 single point with band energies (2 atoms, 1,372 k-points, bands at 118 k-points): 28 s on 4 vCPUs (AMD EPYC).", "Together these used 12 vCPU-minutes."]}}